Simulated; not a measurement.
{"formula": "Hf2NbRu5B2", "space_group": "P4/mbm", "property": "relaxed structure and formation energy", "method": {"name": "r²SCAN", "program": "dft", "known_error": "On alloys and other crystals with few anions or none in our tests, it missed measured formation enthalpies by 0.05 eV per atom and volumes by 1.5% on average. Its competing phases and elements may have used any of our builds. Put on one zero, their energies agreed within 0.13 meV per atom in nine of ten, but about one magnetic run in fifty ended in another state."}, "notes": ["A learned potential took the relaxation's first steps, and DFT finished it. No distortion of lower symmetry was looked for, except any that an order of spins or orbitals brings, so the crystal may be unstable against one.", "The values with spin–orbit coupling rest on a further run, with no atom moved. All the others leave it out.", "The hull is built from a list of measured and predicted phases of these elements, in the same method. Most of those were relaxed by a learned potential and then loosely by DFT, which in a few left the potential's cell as it was.", "In our tests the cohesive energies of 22 transition metals missed by 0.4 eV per atom on average, and a compound carries its elements' errors in proportion.", "The states at the Fermi level are averaged over about 0.1 eV.", "A label such as Ru1 counts that element's sites, in the structure's order.", "Our list of phases has no other structure of this formula, so none was compared."], "structure": {"cell": {"a": 9.407, "c": 3.087}, "sites": [["Hf", "4g", 0.1756, 0.6756, 0], ["Nb", "2a", 0, 0, 0], ["Ru", "2c", 0, 0.5, 0.5], ["Ru", "8j", 0.0706, 0.2178, 0.5], ["B", "4g", 0.3788, 0.8788, 0]], "relaxed_in": "r²SCAN", "before_relaxation": {"source": "a calculated one from the Alexandria database", "space_group": "P4/mbm", "cell": {"a": 9.477, "c": 3.103}, "sites": [["Hf", "4g", 0.1755, 0.6755, 0], ["Nb", "2a", 0, 0, 0], ["Ru", "2c", 0, 0.5, 0.5], ["Ru", "8j", 0.0708, 0.2181, 0.5], ["B", "4g", 0.3788, 0.8788, 0]]}}, "values": {"formation_energy_eV_per_atom": -0.713, "energy_above_hull_meV_per_atom": 0, "cohesive_energy_eV_per_atom": 7.01, "band_gap_eV": 0.0, "states_at_fermi_level_per_eV_per_atom": 0.29, "unenhanced_sommerfeld_coefficient_mJ_per_K2_per_mol_of_atoms": 0.68, "density_g_per_cm3": 11.88, "volume_Å3_per_atom": 13.66, "magnetic_order": "none", "formation_energy_with_spin_orbit_eV_per_atom": -0.714, "band_gap_with_spin_orbit_eV": 0.0, "states_at_fermi_level_with_spin_orbit_per_eV_per_atom": 0.29, "dimensions_of_bonding": 3, "is_polar": false, "nearest_neighbours_Å": {"Ru–B": 2.21, "Nb–Ru": 2.65, "Hf–B": 2.7}, "neighbours": {"Hf": "3 B (1 at 2.70 and 2 at 2.84 Å), 10 Ru (2 at 2.80, 4 at 2.87 and 4 at 2.96 Å), 2 Hf at 3.09 Å and 2 Nb at 3.47 Å", "Nb": "8 Ru at 2.65 Å, 2 Nb at 3.09 Å and 4 Hf at 3.47 Å", "Ru1": "4 B at 2.23 Å, 6 Ru (4 at 2.74 and 2 at 3.09 Å) and 4 Hf at 2.80 Å", "Ru2": "2 B at 2.21 Å (88° apart), 2 Nb at 2.65 Å, 6 Ru at 2.74 to 3.09 Å and 4 Hf (2 at 2.87 and 2 at 2.96 Å)", "B": "6 Ru (4 at 2.21 and 2 at 2.23 Å) and 3 Hf (1 at 2.70 and 2 at 2.84 Å)"}, "lowest_mixture_of_other_formulas": [{"formula": "Hf3Nb3Ru10B4", "space_group": "Amm2", "share_of_atoms": 0.667, "formation_energy_eV_per_atom": -0.67, "structure_is_by_analogy": true}, {"formula": "Hf3Ru5B2", "space_group": "P4/mbm", "share_of_atoms": 0.333, "formation_energy_eV_per_atom": -0.73, "structure_is_by_analogy": true}], "energy_above_that_mixture_meV_per_atom": -22}, "notes_on_the_results": {"notes": ["The formation energy is relative to hcp Hf, bcc Nb, hcp Ru and α-rhombohedral B.", "The relaxed crystal is itself among the listed phases, one from Alexandria.", "No lower state came from starting with parallel spins.", "Its electrons could fill whole bands, but these overlap the next by at least 1.43 eV."]}, "run_times": {"relaxation_and_ground_state": ["The learned potential PET-MAD, first guess at the structure, which DFT may not use (20 atoms): 13 s on 4 vCPUs (AMD EPYC).", "r²SCAN single point, 4 runs (20 atoms): from 22 s (112 k-points, light settings) to 34 s (112 k-points, spin-polarised, light settings) on 4 vCPUs (Intel Xeon), summing to 2.0 min.", "r²SCAN single point (20 atoms, 324 k-points): 31 s on 16 vCPUs (Intel Xeon).", "r²SCAN relaxation (20 atoms, 144 k-points, 5 steps): 9 s on 16 vCPUs (AMD EPYC).", "r²SCAN single point with band energies (20 atoms, 162 k-points, bands at 114 k-points): 42 s on 16 vCPUs (Intel Xeon).", "r²SCAN single point with density of states (20 atoms, 90 k-points, 720-point k-mesh for the density of states): 14 s on 16 vCPUs (AMD EPYC).", "r²SCAN+SOC single point with density of states (20 atoms, 90 k-points, 720-point k-mesh for the density of states): 46 s on 16 vCPUs (AMD EPYC).", "Together these used 47 vCPU-minutes."]}}